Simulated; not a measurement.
{"material": "amorphous SiO₂/largely crystalline HfO₂ with an oxide layer of Ta, at 10.9×10¹⁴ cations/cm²", "family": "thinner and thicker dipole layers between amorphous silica and largely crystalline hafnia", "design": {"dopant": "Ta", "codopant": null, "share": 50, "cations": 12}, "added_cations_1e14_per_cm2": {"Ta": 10.88}, "method": "Learned potentials made this structure. NEP89 quenched the two films, and PET-MAD relaxed them, and then, with every mass set to 25 u, melted the middle of the stack at 5000 K, held it at 3200 K for 4.5 ps, cooled it to 1400 K in 9 ps and then to 100 K, and relaxed it. r²SCAN at 500 eV (PAW, Γ point, dipole correction) then relaxed it for up to 12 steps, towards 0.12 eV/Å. Atoms tagged 0 stayed where the potentials put them, and those tagged 2 moved as one body. The undoped stacks' and crystalline oxides' values were calculated beforehand in the DFT code, with the same PAW files. A threshold shift is the vacuum step of a blank, which is the same stack with a layer of HfO₂, less this stack's. The blank's layer has as many cations as this one. What HSE06 adds to the blank is taken from a blank with eight. No cell was tested for whether bonds still join the silica to the hafnia.", "check_against_measurements": "At this dose the method failed its check. With La, Al and Y, mean shifts from the blank were 0.37 V off, where predicting no shift gives 0.29, though the three came out in the measured order. From the stack with no layer, which wasn't the check's zero, they were 0.20 V off. The measured values were interpolated or scaled from other doses, and the other elements and quantities are unchecked at this one. Measured with Ta alone, in other stacks: about +0.1 V from a cap of unknown dose (Sato et al., VLSI Symposium 2008).", "limits": "There is no silicon channel, gate metal or fixed charge, and the layer was put at the interface by hand. The potentials have no explicit long-range electrostatics. PET-MAD's energies favour large dipoles more than r²SCAN's do, so it probably exaggerates differences between layers. The slab's free faces can set its gap. The melt's height is fixed by an assumed volume for each oxide, which the added thickness mostly repeats.", "note": "This is one small glass. Its step scatters from glass to glass by 0.6 to 1.2 V, depending on the layer, so only the mean of many is a prediction. A state's shares are as the DFT code divides it among the atoms, and another division would give other shares.", "zero_of_the_shifts": "The blank only adds HfO₂ to HfO₂, which should shift nothing, yet its vacuum step lies 0.41 ± 0.05 V from that of the stack with no layer, for an unknown cause. So the zero of these shifts is unsure by about that much, and those from the blank were mostly more negative than the measured ones. This layer's mean shift is negative from the blank and positive from the stack with no layer, so the calculation doesn't show which way it moves a threshold.", "threshold_shift_of_all_cells_V": {"mean": -0.365, "standard_error": 0.061, "cells": 128, "mean_from_the_stack_with_no_layer": 0.045}, "r2SCAN": {"vacuum_step_hafnia_less_silica_eV": -1.678, "slab_gap_eV": 4.111, "highest_filled_state_shares": {"O": 0.95, "Si": 0.0, "Hf": 0.04, "Ta": 0.01}, "lowest_empty_state_shares": {"O": 0.34, "Si": 0.0, "Hf": 0.07, "Ta": 0.58}, "threshold_shift_V": 0.022, "largest_force_left_eV_per_angstrom": 0.12, "dopants": {"Ta": {"effective_coordination_number": 4.81, "oxygen_bond_angstrom": 1.924, "share_of_its_oxygens_on_Si": 0.18, "share_of_its_oxygens_on_Hf": 0.51}}, "Si_O_Si_bridges": 44, "oxygens_on_one_Si": 8, "O_O_bonds": 0}, "structure_from_the_learned_potentials": {"cell_angstrom": [10.5, 10.5, 31.0], "elements": "O O O O O O O O Si O Si O O O Si O Si O O Si O Si O O Si Si Si O O O Si O O O Si O Si O O O Si O O O O O O O O Si Si Si Si O Si O O O O Si O O Si O Si O Si O O O Si Si Hf O O Hf Hf O O O O Hf O O O O O Hf O Hf O O O O Hf O O Hf O Hf O Hf O O O O O O Hf O O O O Hf Hf Hf O Hf O O Hf O O O Hf O Hf O O O Hf Hf O O Hf O Hf O O O Hf O Hf O O O O O Ta O O Ta O Ta O O Ta Ta Ta O O Ta O Ta O O O O O O O O Ta O O O Ta O O Ta O O Ta O O O", "tags": "001010101101101100101000000111100101010101101000101000101111001110101011212122221212212111121121211212122211222212112122112122122122112111121211111111111111111111111111111111111111111111", "positions_angstrom": [[5.346, 7.885, 5.381], [6.791, 5.822, 5.782], [7.803, 1.887, 10.319], [0.037, 2.566, 6.597], [6.107, 6.187, 11.761], [3.437, 4.273, 8.016], [9.755, 7.394, 13.81], [1.665, 0.792, 5.629], [3.618, 8.296, 12.739], [6.486, 3.613, 11.912], [1.586, 2.216, 6.391], [7.462, 4.938, 9.962], [1.73, 10.47, 9.787], [2.336, 8.826, 7.127], [8.421, 0.787, 9.272], [1.639, 2.81, 9.846], [7.77, 0.373, 6.23], [4.191, 5.452, 5.757], [8.123, 2.026, 13.081], [1.474, 7.513, 7.604], [5.804, 1.232, 11.778], [8.383, 5.905, 6.051], [7.542, 0.557, 7.825], [5.347, 9.317, 7.577], [9.937, 8.491, 5.841], [5.214, 8.133, 8.692], [2.143, 9.734, 5.766], [0.85, 6.003, 11.482], [5.041, 8.462, 12.035], [3.707, 8.295, 9.36], [0.876, 1.357, 10.108], [5.153, 6.782, 7.777], [8.458, 3.424, 7.916], [3.293, 1.597, 12.07], [2.932, 2.97, 8.831], [4.28, 10.48, 10.246], [5.375, 6.476, 6.179], [7.641, 8.307, 12.009], [8.534, 5.994, 7.676], [2.557, 8.909, 11.662], [9.028, 3.075, 6.418], [8.399, 5.242, 12.604], [9.975, 5.133, 9.49], [8.937, 9.77, 5.93], [9.644, 7.645, 10.479], [9.098, 7.178, 5.304], [3.725, 9.862, 5.325], [1.899, 6.135, 6.824], [8.441, 9.877, 10.055], [8.52, 4.809, 8.786], [6.28, 7.741, 11.396], [2.922, 4.879, 6.585], [5.168, 9.394, 5.949], [10.449, 7.977, 7.295], [8.94, 8.887, 11.23], [0.84, 8.941, 5.062], [6.348, 7.999, 9.796], [10.013, 1.23, 9.214], [9.753, 9.608, 12.425], [1.889, 2.062, 12.722], [6.382, 10.398, 5.516], [2.355, 1.893, 7.777], [3.001, 9.51, 10.212], [4.232, 2.468, 9.71], [7.127, 2.139, 11.782], [8.192, 1.866, 5.721], [4.426, 1.414, 10.94], [2.261, 3.598, 5.793], [1.356, 7.102, 9.168], [8.988, 4.465, 5.566], [0.172, 6.472, 10.093], [7.162, 5.007, 11.554], [3.763, 2.382, 25.513], [0.352, 6.192, 20.46], [2.474, 4.135, 25.883], [3.442, 6.024, 17.041], [1.098, 4.134, 24.413], [10.476, 9.384, 24.117], [7.755, 5.877, 23.922], [7.75, 9.379, 23.922], [4.568, 7.634, 17.997], [3.76, 9.382, 25.514], [1.843, 1.411, 14.207], [5.229, 5.883, 24.115], [4.914, 7.632, 25.934], [5.591, 3.964, 22.316], [2.502, 9.382, 23.93], [6.639, 3.867, 20.594], [9.336, 2.778, 17.027], [1.204, 4.427, 20.176], [8.847, 7.644, 21.426], [7.72, 7.631, 25.875], [7.017, 9.153, 20.017], [3.127, 4.438, 21.589], [1.097, 7.635, 24.415], [0.699, 7.557, 22.38], [2.469, 0.632, 25.885], [3.937, 9.576, 22.198], [3.488, 7.636, 21.936], [3.766, 5.882, 25.511], [9.811, 5.815, 15.981], [6.349, 4.133, 24.408], [4.351, 9.594, 20.286], [10.16, 7.635, 25.938], [4.916, 4.132, 25.936], [2.472, 7.635, 25.886], [2.698, 0.755, 18.814], [2.115, 2.534, 20.4], [9.008, 9.382, 25.506], [2.506, 5.886, 23.93], [10.478, 2.384, 24.117], [5.224, 9.384, 24.118], [2.621, 0.634, 21.935], [9.01, 2.383, 25.507], [3.332, 9.199, 18.496], [1.242, 0.637, 20.25], [4.912, 0.633, 25.938], [3.775, 2.49, 21.89], [7.718, 0.635, 25.871], [10.159, 0.633, 25.935], [5.945, 7.739, 16.37], [5.066, 10.364, 18.158], [7.721, 4.135, 25.884], [6.095, 7.486, 22.302], [6.342, 0.634, 24.406], [7.752, 2.391, 23.923], [7.04, 7.287, 20.635], [10.481, 5.885, 24.122], [10.163, 4.131, 25.937], [10.417, 10.078, 21.397], [1.095, 0.634, 24.413], [9.01, 5.881, 25.509], [1.935, 7.409, 17.627], [10.036, 3.326, 19.762], [6.344, 7.634, 24.405], [5.579, 5.767, 20.331], [4.394, 5.935, 22.025], [7.756, 4.36, 15.289], [5.361, 0.662, 22.096], [2.504, 2.38, 23.931], [9.718, 5.807, 22.117], [5.226, 2.384, 24.117], [6.085, 0.35, 19.939], [7.237, 1.049, 18.2], [4.763, 2.495, 20.093], [7.099, 1.976, 15.754], [9.84, 7.931, 18.891], [2.675, 9.853, 16.666], [2.924, 0.021, 14.987], [3.864, 9.23, 14.024], [4.495, 0.99, 15.309], [0.081, 8.336, 20.771], [1.689, 9.108, 19.839], [8.756, 2.231, 14.886], [0.69, 1.514, 11.744], [1.37, 9.355, 14.274], [8.874, 2.141, 18.842], [0.076, 7.132, 17.4], [0.577, 4.033, 16.478], [7.362, 3.837, 18.595], [5.198, 4.876, 16.947], [2.446, 5.312, 12.137], [9.446, 0.494, 14.954], [8.632, 6.007, 14.358], [10.113, 0.785, 19.025], [4.371, 6.946, 15.571], [10.256, 3.433, 14.781], [7.288, 6.53, 17.503], [3.463, 4.981, 10.778], [2.048, 5.062, 15.916], [1.958, 3.663, 12.938], [8.038, 5.198, 21.125], [10.106, 9.238, 14.312], [1.704, 2.744, 17.294], [0.507, 4.283, 22.206], [6.381, 9.614, 15.987], [3.275, 2.608, 18.516], [7.543, 2.029, 20.456], [3.197, 6.782, 13.094], [6.997, 4.759, 17.016], [0.357, 5.168, 18.06], [7.196, 6.997, 14.856], [5.886, 0.818, 16.656], [10.074, 8.465, 16.164], [4.693, 2.349, 17.419], [2.943, 4.536, 18.766]]}, "structure_after_r2SCAN": {"cell_angstrom": [10.5, 10.5, 31.0], "elements": "O O O O O O O O Si O Si O O O Si O Si O O Si O Si O O Si Si Si O O O Si O O O Si O Si O O O Si O O O O O O O O Si Si Si Si O Si O O O O Si O O Si O Si O Si O O O Si Si Hf O O Hf Hf O O O O Hf O O O O O Hf O Hf O O O O Hf O O Hf O Hf O Hf O O O O O O Hf O O O O Hf Hf Hf O Hf O O Hf O O O Hf O Hf O O O Hf Hf O O Hf O Hf O O O Hf O Hf O O O O O Ta O O Ta O Ta O O Ta Ta Ta O O Ta O Ta O O O O O O O O Ta O O O Ta O O Ta O O Ta O O O", "tags": "001010101101101100101000000111100101010101101000101000101111001110101011212122221212212111121121211212122211222212112122112122122122112111121211111111111111111111111111111111111111111111", "positions_angstrom": [[5.346, 7.885, 5.381], [6.791, 5.822, 5.782], [7.764, 1.872, 10.307], [0.037, 2.566, 6.597], [5.986, 6.126, 11.676], [3.437, 4.273, 8.016], [9.444, 7.294, 13.807], [1.665, 0.792, 5.629], [3.533, 8.125, 12.647], [6.342, 3.546, 11.821], [1.586, 2.216, 6.391], [7.393, 4.909, 9.895], [1.651, 10.373, 9.727], [2.336, 8.826, 7.127], [8.388, 0.765, 9.269], [1.614, 2.732, 9.828], [7.77, 0.373, 6.23], [4.191, 5.452, 5.757], [7.886, 1.897, 13.088], [1.474, 7.513, 7.604], [5.719, 1.131, 11.715], [8.383, 5.905, 6.051], [7.542, 0.557, 7.825], [5.347, 9.317, 7.577], [9.937, 8.491, 5.841], [5.214, 8.133, 8.692], [2.143, 9.734, 5.766], [0.793, 6.003, 11.502], [4.977, 8.438, 12.032], [3.69, 8.227, 9.337], [0.839, 1.284, 10.054], [5.153, 6.782, 7.777], [8.458, 3.424, 7.916], [3.218, 1.548, 12.043], [2.932, 2.97, 8.831], [4.174, 10.419, 10.213], [5.375, 6.476, 6.179], [7.566, 8.229, 12.003], [8.534, 5.994, 7.676], [2.476, 8.789, 11.602], [9.028, 3.075, 6.418], [8.28, 5.135, 12.5], [9.949, 5.127, 9.52], [8.937, 9.77, 5.93], [9.596, 7.647, 10.467], [9.098, 7.178, 5.304], [3.725, 9.862, 5.325], [1.899, 6.135, 6.824], [8.366, 9.868, 10.075], [8.52, 4.809, 8.786], [6.203, 7.693, 11.383], [2.922, 4.879, 6.585], [5.168, 9.394, 5.949], [10.449, 7.977, 7.295], [8.848, 8.854, 11.229], [0.84, 8.941, 5.062], [6.333, 8.003, 9.8], [9.971, 1.183, 9.17], [9.614, 9.567, 12.456], [1.787, 1.94, 12.693], [6.382, 10.398, 5.516], [2.355, 1.893, 7.777], [2.923, 9.423, 10.162], [4.222, 2.409, 9.681], [7.004, 2.075, 11.727], [8.192, 1.866, 5.721], [4.338, 1.346, 10.903], [2.261, 3.598, 5.793], [1.324, 7.101, 9.173], [8.988, 4.465, 5.566], [0.137, 6.482, 10.103], [7.032, 4.936, 11.463], [3.133, 1.998, 25.425], [-0.048, 5.837, 20.391], [1.844, 3.751, 25.795], [3.182, 5.653, 16.997], [0.467, 3.75, 24.325], [9.845, 9.001, 24.029], [7.125, 5.494, 23.835], [7.119, 8.995, 23.834], [4.304, 7.262, 17.951], [3.129, 8.998, 25.426], [1.727, 1.238, 14.15], [4.598, 5.499, 24.028], [4.283, 7.248, 25.846], [5.057, 3.597, 22.237], [1.871, 8.999, 23.843], [6.136, 3.501, 20.504], [8.928, 2.616, 17.011], [0.804, 4.084, 20.104], [8.366, 7.237, 21.228], [7.089, 7.247, 25.787], [6.593, 8.769, 19.948], [2.602, 4.056, 21.52], [0.466, 7.251, 24.327], [0.124, 7.186, 22.314], [1.838, 0.249, 25.797], [3.444, 9.163, 22.114], [2.929, 7.241, 21.848], [3.135, 5.498, 25.423], [9.582, 5.572, 15.856], [5.718, 3.75, 24.32], [3.959, 9.188, 20.228], [9.53, 7.251, 25.85], [4.285, 3.749, 25.848], [1.841, 7.251, 25.799], [2.32, 0.351, 18.776], [1.631, 2.156, 20.304], [8.378, 8.998, 25.418], [1.875, 5.502, 23.842], [9.847, 2.001, 24.029], [4.594, 9.001, 24.03], [2.2, 0.257, 21.833], [8.38, 2.0, 25.419], [2.98, 8.811, 18.427], [0.828, 0.238, 20.161], [4.281, 0.25, 25.85], [3.287, 2.116, 21.849], [7.088, 0.251, 25.783], [9.528, 0.25, 25.847], [5.68, 7.347, 16.29], [4.717, 10.016, 18.125], [7.091, 3.752, 25.796], [5.525, 7.138, 22.21], [5.711, 0.25, 24.318], [7.122, 2.007, 23.835], [6.512, 6.904, 20.567], [9.85, 5.502, 24.034], [9.532, 3.748, 25.849], [9.965, 9.699, 21.274], [0.464, 0.25, 24.325], [8.379, 5.498, 25.421], [1.671, 7.077, 17.586], [9.561, 3.095, 19.722], [5.714, 7.25, 24.317], [5.049, 5.394, 20.248], [3.87, 5.557, 21.93], [7.528, 4.104, 15.072], [4.93, 0.236, 22.073], [1.873, 1.996, 23.843], [9.231, 5.438, 21.995], [4.595, 2.001, 24.03], [5.692, -0.028, 19.928], [6.917, 0.662, 18.194], [4.305, 2.085, 20.084], [6.688, 1.95, 15.907], [9.46, 7.558, 18.77], [2.465, 9.561, 16.6], [2.711, -0.234, 14.933], [3.626, 8.919, 14.036], [4.333, 0.667, 15.236], [-0.375, 7.95, 20.648], [1.278, 8.707, 19.764], [8.398, 2.062, 14.916], [0.62, 1.396, 11.684], [1.101, 9.204, 14.278], [8.459, 1.881, 18.818], [-0.194, 6.83, 17.3], [0.299, 3.73, 16.434], [6.865, 3.45, 18.539], [4.77, 4.335, 16.714], [2.34, 5.14, 12.059], [8.999, 0.274, 15.021], [8.376, 5.828, 14.286], [9.74, 0.554, 18.94], [4.096, 6.57, 15.523], [10.001, 3.07, 14.768], [6.875, 5.927, 17.236], [3.245, 4.745, 10.64], [1.757, 4.755, 15.871], [1.785, 3.543, 12.93], [7.508, 4.842, 21.051], [9.831, 9.106, 14.333], [1.339, 2.36, 17.208], [-0.009, 3.912, 22.134], [6.148, 9.268, 16.028], [2.873, 2.21, 18.474], [7.118, 1.707, 20.423], [3.235, 6.573, 12.917], [6.561, 4.122, 16.796], [0.048, 4.854, 17.997], [6.888, 6.773, 14.69], [5.608, 0.455, 16.676], [9.866, 8.241, 16.154], [4.313, 1.923, 17.428], [2.59, 4.148, 18.716]]}, "run_times": ["melt and quench of 2 cells with the learned potential PET-MAD, 64 runs (186 atoms): 2,757 to 5,511 s each on 4 vCPUs (AMD EPYC, Intel Xeon).", "r²SCAN relaxation, 128 runs (186 atoms): 140 to 1,916 s each on 16 vCPUs (AMD EPYC, Intel Xeon).", "HSE06 single point, 4 runs (186 atoms): 699 to 1,373 s each on 16 vCPUs (AMD EPYC, Intel Xeon)."]}